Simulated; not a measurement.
{"formula": "Na3BO3", "space_group": "P2_1/c", "property": "elastic stiffness", "method": {"name": "r²SCAN, from the stresses under strains of about 1% with the atoms relaxed, at 0 K", "program": "dft", "known_error": "In our tests of r²SCAN on semiconductors and insulators without moments, the bulk modulus was typically 6% from the measured one (167 crystals), and the shear modulus 4%, mostly too high (57)."}, "notes": ["The constants are the independent ones, in Voigt's notation, with x along a and y in the plane of a and b.", "The first three moduli are a polycrystal's, as Hill's means of Reuss's and Voigt's bounds, and they give the sound speeds and the Debye temperature. The hydrostatic bulk modulus is a single crystal's, in the limit of zero pressure. The minimum conductivity is Cahill's estimate of what vibrations alone would carry in the same solid fully disordered, at high temperature, and isn't the crystal's.", "An elastically stable crystal can still have unstable vibrations.", "The remaining notes are on the crystal's structure and ground state.", "The gap in r²SCAN is typically 20 to 30% too narrow, by our tests."], "structure": {"cell": {"a": 5.661, "b": 7.408, "c": 9.535, "beta": 123.45}, "sites": [["Na", "4e", 0.0471, 0.1503, 0.4292], ["Na", "4e", 0.2073, 0.5266, 0.4543], ["Na", "4e", 0.4019, 0.2197, 0.2763], ["B", "4e", 0.2795, 0.6608, 0.8461], ["O", "4e", 0.0589, 0.6484, 0.8702], ["O", "4e", 0.2521, 0.5828, 0.7058], ["O", "4e", 0.4853, 0.2331, 0.0473]], "relaxed_in": "r²SCAN", "starting_structure": "a measured one from the Crystallography Open Database"}, "values": {"bulk_modulus_GPa": 57.3, "shear_modulus_GPa": 27.1, "young_modulus_GPa": 70.1, "poisson_ratio": 0.3, "elastically_stable": true, "elastic_constants_GPa": {"C11": 128, "C12": 36.8, "C13": 32.4, "C22": 87.7, "C23": 44.2, "C33": 79.5, "C44": 28.1, "C55": 30.3, "C66": 24.3, "C15": -4.5, "C25": 10.2, "C35": -5.3, "C46": 0.8}, "density_g_per_cm3": 2.54, "hydrostatic_bulk_modulus_GPa": 56.7, "bulk_modulus_bounds_GPa": [56.7, 58.0], "shear_modulus_bounds_GPa": [25.5, 28.6], "universal_anisotropy_index": 0.64, "bulk_over_shear_modulus": 2.12, "young_moduli_along_x_y_z_GPa": [107, 53.9, 52.4], "linear_compressibilities_along_x_y_z_per_TPa": [4.23, 5.77, 7.65], "longitudinal_sound_speed_km_per_s": 6.06, "transverse_sound_speed_km_per_s": 3.26, "mean_sound_speed_km_per_s": 3.64, "debye_temperature_K": 475, "minimum_lattice_thermal_conductivity_W_per_m_K": 1.3}, "ground_state": {"method": "r²SCAN", "program": "dft", "energy_above_hull_meV_per_atom": 0, "magnetic_order": "none"}, "run_times": {"this_property": ["r²SCAN relaxation in a fixed cell for the elastic constants, 8 runs (28 atoms, 60 k-points): from 42 s to 65 s (both of those: 4 steps) on 4 vCPUs (Intel Xeon 6975P-C), summing to 6.6 min.", "r²SCAN relaxation in a fixed cell for the elastic constants (28 atoms, 60 k-points, 3 steps): 13 s on 16 vCPUs (Intel Xeon).", "Together these used 30 vCPU-minutes."]}}